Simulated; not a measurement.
{"formula": "La3MnGaSe7", "space_group": "P6_3", "property": "magnetic ground state among collinear orders", "method": {"name": "r²SCAN+rVV10", "program": "dft", "known_error": "On insulators without a U in our tests, it told rightly whether a magnet has a net moment or is an antiferromagnet in 124 of 135, missed measured ordered moments by 0.4 μB on average, and gave an order to 9 of 22 that really have none. Its competing phases and elements may have used one too. Put on one zero, their energies agreed within 0.13 meV per atom in nine of ten, but about one magnetic run in fifty ended in another state."}, "notes": ["The moments are spins alone, and a site's is that within a sphere whose radius is about 0.4 of its atom's shortest bond.", "Without a U, the gap in r²SCAN+rVV10 of a compound with moments on an open d shell can be several times too narrow."], "caution": "Some of these results are doubtful; see the notes after them.", "values": {"magnetic_order": "antiferromagnetic", "kind_of_order_is_decided_in_this_method": true, "net_moment_μB_per_formula_unit": 0.0, "site_moments_μB": {"Mn": [4.32, -4.32]}, "list_of_orders": [{"order": "the ground state's order (spins opposed in all of the Mn–Mn pairs at 3.19 Å and none at 10.56 Å)", "energy_meV_per_magnetic_atom": -74}, {"order": "spins opposed in all of the Mn–Mn pairs at 3.19 Å and 2/3 at 10.56 Å", "energy_meV_per_magnetic_atom": -74}, {"order": "spins opposed in half of the Mn–Mn pairs at 3.19 Å and none at 10.56 Å", "energy_meV_per_magnetic_atom": -39}, {"order": "spins opposed in half of the Mn–Mn pairs at 3.19 Å and 2/3 at 10.56 Å", "energy_meV_per_magnetic_atom": -39}, {"order": "parallel spins", "energy_meV_per_magnetic_atom": 0}]}, "structure": {"cell": {"a": 10.582, "c": 6.333}, "sites": [["La", "6c", 0.1472, 0.3749, 0], ["Mn", "2a", 0, 0, 0.2834], ["Ga", "2b", "1/3", "2/3", 0.4138], ["Se", "2b", "1/3", "2/3", 0.7867], ["Se", "6c", 0.0923, 0.5734, 0.2699], ["Se", "6c", 0.0955, 0.2395, 0.5421]], "relaxed_in": "r²SCAN+rVV10", "starting_structure": "a measured one from the Crystallography Open Database"}, "ground_state": {"method": "r²SCAN+rVV10", "program": "dft", "energy_above_hull_meV_per_atom": 0}, "notes_on_the_results": {"notes": ["By their coarse meshes of k-points, the list's energies can be several meV off.", "Spins are opposed in all of the Mn–Mn pairs at 3.17 Å. The spins form alternating (001) layers, 3.2 Å apart.", "This is the lowest state found from six collinear starts. The list's distances and energies, per Mn, are from rougher runs with fewer k-points, on the structure relaxed from parallel spins. With the two compared states relaxed and with the full k-points, this state lies 77 meV per Mn below parallel spins. The list leaves out further states, from −0.6 up."]}}